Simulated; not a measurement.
{"formula": "C15H16O2S", "space_group": "P-1", "property": "spin–orbit splittings at the band edges", "method": {"name": "r²SCAN with spin–orbit coupling", "program": "dft", "known_error": "In our tests on 11 semiconductors with no atom heavier than tellurium, r²SCAN's split-off energies were typically 5% under the measured ones (in Carrier and Wei, arXiv:cond-mat/0403409), while its gaps are usually too narrow, and its spin splittings have had only one test against measurement (Sakano et al., arXiv:1205.3005)."}, "notes": ["The bands, and so the gap, were made self-consistent with spin–orbit coupling, with no atom moved.", "The crystal has an inversion, which with time reversal keeps every level twofold, so no band's spins are split.", "Coordinates of k are in the reciprocal axes of the conventional cell.", "The remaining notes are on the crystal's structure and ground state.", "In a crystal of molecules, the gap in r²SCAN+rVV10 was typically 35 to 45% narrower than by G₀W₀ in our tests."], "structure": {"cell": {"a": 6.917, "b": 8.642, "c": 10.465, "alpha": 91.65, "beta": 99.81, "gamma": 95.59}, "sites": [["C", "2i", 0.0263, 0.2976, 0.0504], ["C", "2i", 0.0953, 0.885, 0.7946], ["C", "2i", 0.0804, 0.2265, 0.182], ["C", "2i", 0.1175, 0.5074, 0.2747], ["C", "2i", 0.1338, 0.3509, 0.2921], ["C", "2i", 0.1523, 0.7787, 0.3591], ["C", "2i", 0.1743, 0.6171, 0.379], ["C", "2i", 0.2046, 0.3064, 0.4176], ["C", "2i", 0.2521, 0.5698, 0.5036], ["C", "2i", 0.2574, 0.1331, 0.1775], ["C", "2i", 0.2665, 0.4109, 0.5246], ["C", "2i", 0.3425, 0.3537, 0.651], ["C", "2i", 0.3765, 0.2021, 0.6788], ["C", "2i", 0.4525, 0.183, 0.8106], ["C", "2i", 0.4761, 0.3195, 0.8839], ["H", "2i", 0.0088, 0.7951, 0.0257], ["H", "2i", 0.0652, 0.9373, 0.7004], ["H", "2i", 0.103, 0.6383, 0.9535], ["H", "2i", 0.0616, 0.5499, 0.1806], ["H", "2i", 0.1273, 0.9793, 0.8695], ["H", "2i", 0.0883, 0.808, 0.2599], ["H", "2i", 0.1484, 0.3761, 0.0278], ["H", "2i", 0.227, 0.8238, 0.7977], ["H", "2i", 0.2124, 0.1835, 0.433], ["H", "2i", 0.2215, 0.0465, 0.0964], ["H", "2i", 0.2821, 0.7779, 0.5659], ["H", "2i", 0.2953, 0.0717, 0.2666], ["H", "2i", 0.349, 0.1075, 0.6059], ["H", "2i", 0.3873, 0.2093, 0.1643], ["H", "2i", 0.4874, 0.0728, 0.8499], ["H", "2i", 0.4693, 0.662, 0.0133], ["O", "2i", 0.1985, 0.8836, 0.4454], ["O", "2i", 0.3116, 0.6752, 0.6016], ["S", "2i", 0.4063, 0.4712, 0.7921]], "relaxed_in": "r²SCAN+rVV10", "starting_structure": "a measured one from the Crystallography Open Database"}, "values": {"r²SCAN_gap_without_the_coupling_eV": 2.16, "r²SCAN_gap_with_the_coupling_eV": 2.16, "valence_top_at": "zone-boundary point k = (0, 0.5, −0.5)", "conduction_bottom_at": "zone-boundary point k = (0.5, −0.5, 0)", "valence_spin_splitting_meV": 0, "valence_spin_splitting_coefficient_α_eV_Å": 0, "conduction_spin_splitting_meV": 0, "conduction_spin_splitting_coefficient_α_eV_Å": 0}, "ground_state": {"method": "r²SCAN+rVV10", "program": "dft", "energy_above_hull_meV_per_atom": 150, "magnetic_order": "none"}, "notes_on_the_results": {"notes": ["Without the coupling, neither edge is a threefold level that lies clear of the other bands, so no split-off energy is given.", "The remaining notes are on the crystal's structure and ground state.", "Its volume ends 8% smaller than in the measured structure from which it began. The calculation leaves out thermal and zero-point expansion."]}, "run_times": {"this_property": ["r²SCAN single point, 2 runs (68 atoms): 12 s (18 k-points) and 12 s (72 k-points) on 16 vCPUs.", "r²SCAN single point with band energies, 3 runs (68 atoms, 18 k-points): from 11 s (bands at 30 k-points) to 41 s (bands at 96 k-points) on 16 vCPUs, summing to 80 s.", "r²SCAN+SOC single point with band energies (68 atoms, 18 k-points, with a search for the band edges over many further k-points): 27 s on 16 vCPUs (Intel Xeon).", "Together these used 35 vCPU-minutes."]}}